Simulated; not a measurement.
{"formula": "PtPS", "space_group": "P2_13", "property": "electric field gradients and quadrupole couplings", "method": {"name": "r²SCAN", "program": "our DFT code", "known_error": "In our tests on 74 crystals, 83 quadrupole couplings of various elements lay typically 10% from the measured ones, and within 25% four times in five, though small ones can be far off."}, "notes": ["The gradients are for atoms at rest. Vzz is the tensor's principal value of largest size. A coupling is the size of eQVzz/h, for the isotope's tabulated quadrupole moment Q (Stone, IAEA, INDC(NDS)-0833, 2021).", "Spin–orbit coupling is left out, which can move the gradients at and beside Pt. In our tests it moved some heavy elements' by next to nothing, and Bi's in Bi₂Se₃ by over half."], "caution": "Some of these results are doubtful; see the notes after them.", "structure": {"cell": {"a": 5.841}, "sites": [["Pt", "4a", 0.0144, 0.0144, 0.0144], ["P", "4a", 0.6076, 0.6076, 0.6076], ["S", "4a", 0.397, 0.397, 0.397]], "relaxed_in": "r²SCAN", "starting_structure": "a calculated one from the Alexandria database"}, "values": {"sites": {"Pt": {"Vzz_1e21_V_per_m2": null}, "P": {"Vzz_1e21_V_per_m2": 5.7, "asymmetry": 0.0}, "S": {"Vzz_1e21_V_per_m2": 6.78, "asymmetry": 0.0, "Vzz_axis": "along ⟨111⟩ (towards a neighbouring P)", "isotope": "33S", "quadrupole_coupling_size_MHz": 11.4, "highest_NQR_line_MHz": 5.69}}}, "ground_state": {"method": "r²SCAN", "program": "our DFT code", "energy_above_hull_meV_per_atom": 112, "magnetic_order": "none"}, "repeats": [{"of": "a calculation of field gradients", "report": ["Where the record gives no value, any figure that this repeat has for it isn't a value either.", "Electric field gradients at S, by VASP in r²SCAN, for the crystal at rest. Vzz is the tensor's principal value of largest size, in 10²¹ V/m², and η its asymmetry. C_Q is the size of eQVzz/h, for ³³S, which has spin 3/2 and Q = −69.4 mb. Every atom is held where it was in our DFT code's calculation of the field gradients.", "S: Vzz = +6.49 along ⟨111⟩ (towards a neighbouring P) and η = 0, so ³³S has C_Q = 10.9 MHz and its NQR line at 5.44 MHz.", "Among this site's atoms, Vzz lies along 4 different directions.", "Vzz at other sites: Pt −0.01, P +5.62. Vzz at Pt is unsure, since it's what is left of large parts that cancel, on which our codes have disagreed.", "Spin–orbit coupling is left out, which can move the gradients at and beside Pt.", "In our tests in r²SCAN, gradients of over 10²¹ V/m² differed between the two codes by 2.5% in the median, and by 14% or more at one site in ten.", "The number of sites follows from the structure, which the repeat holds, so it isn't checked."]}], "notes_on_the_results": {"notes": ["In 10²¹ V/m², Vzz comes out as −3.09 (asymmetry 0.00) at Pt. That isn't given as a value, since it's what is left of large parts that cancel, on which our codes have disagreed.", "Among the atoms of S, Vzz lies along 4 different directions.", "By Löwdin's projections, S's p orbital along the axis of Vzz holds 1.28 electrons, and the two across it 1.58 each on average. These counts move charge from anions to cations, so they compare only between sites with like neighbours, and to about 0.03 electron. In our tests such counts followed large changes of a gradient, but not always those of about 10%.", "At P, a coarser mesh of k-points may change the gradient by up to a quarter, or by 0.04 × 10²¹ V/m² where it is small.", "The remaining notes are on the crystal's structure and ground state.", "The crystal lies 112 meV per atom above another structure of this formula, one built by analogy with a form of PdPS, in space group Pbcn."]}, "run_times": {"this_property": ["Our DFT code, r²SCAN single point with electric field gradients, 2 runs (12 atoms): 14 s (432 k-points) and 51 s (1,024 k-points) on 4 vCPUs (Intel Xeon).", "Our DFT code, r²SCAN single point (12 atoms, 432 k-points): 40 s on 4 vCPUs (Intel Xeon).", "Together these used 7.0 vCPU-minutes."]}}